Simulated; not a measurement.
{"formula": "BaTeSe", "space_group": "Cc", "property": "band gap", "method": {"name": "HSE06, without phonons or spin–orbit coupling, but for the values that name the coupling", "program": "dft", "known_error": "In our tests on 150 semiconductors to which it gave 1 to 4 eV, HSE06 missed the measured gap by 0.3 eV on average, and was up to about 1 eV too narrow in ionic ones."}, "notes": ["The change that spin–orbit coupling makes to the gap is from HSE06 made self-consistent with it.", "In our tests on 16 gaps under 4 eV, HSE06 with the coupling was 0.2 eV narrower than measured on average, and it can be 1 eV narrower in an ionic crystal.", "Coordinates of k are in the reciprocal axes of the conventional cell."], "values": {"band_gap_eV": 1.26, "gap_type": "indirect, but nearly direct", "valence_top_at": "zone-boundary point k = (0.5, 0.5, 0)", "conduction_bottom_at": "zone-boundary point k = (0, 1, 0)", "least_direct_gap_eV": 1.28, "least_direct_gap_at": "zone-boundary point k = (0, 1, 0)", "band_gap_with_spin_orbit_eV": 1.17, "gap_type_with_spin_orbit": "indirect", "least_direct_gap_with_spin_orbit_eV": 1.23}, "structure": {"cell": {"a": 5.11, "b": 10.216, "c": 8.852, "beta": 106.94}, "sites": [["Ba", "4a", 0, 0.1399, 0], ["Te", "4a", 0.1367, 0.3947, 0.778], ["Se", "4a", 0.3476, 0.1114, 0.7196]], "relaxed_in": "r²SCAN+rVV10", "starting_structure": "a calculated one from the Alexandria database"}, "ground_state": {"method": "r²SCAN+rVV10", "program": "dft", "energy_above_hull_meV_per_atom": 100, "band_gap_eV": 0.76, "band_gap_with_spin_orbit_eV": 0.69, "magnetic_order": "none"}, "run_times": {"this_property": ["HSE06 single point with band energies, 2 runs (6 atoms): 11 s (24 k-points, bands at 2 k-points) and 31 s (75 k-points, bands at 9 k-points) on 16 vCPUs (AMD EPYC).", "HSE06+SOC single point with band energies (6 atoms, 24 k-points, bands at 2 k-points): 1.8 min on 16 vCPUs (AMD EPYC).", "Together these used 40 vCPU-minutes."]}}